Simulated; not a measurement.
{"formula": "CoO2", "space_group": "C2/m", "property": "band gap", "method": {"name": "HSE06, without phonons or spin–orbit coupling", "program": "dft", "known_error": "In our tests on 44 magnetic insulators of 3d metals, HSE06 missed the measured gap, mostly an edge of absorption, by 0.7 eV on average, and was usually too wide."}, "notes": ["Whether the gap is direct is judged in the zone of the magnetic cell, which is twice as large as the crystal's primitive cell and folds its bands.", "The remaining notes are on the crystal's structure and ground state.", "r²SCAN+U+rVV10 can choose the wrong magnetic order, or give one to a crystal that really has none."], "caution": "The crystal's structure or ground state is in some doubt; see the notes after the results.", "values": {"band_gap_eV": 2.17, "gap_type": "indirect", "least_direct_gap_eV": 2.82, "sizes_of_the_largest_moments_within_atomic_spheres_μB": {"Co": 1.03}}, "structure": {"cell": {"a": 4.895, "b": 2.783, "c": 4.68, "beta": 111.01}, "sites": [["Co", "2a", 0, 0, 0], ["O", "4i", 0.2597, 0, 0.7871]], "relaxed_in": "r²SCAN+U+rVV10 (U = 2.3 eV on Co)", "starting_structure": "a calculated one from the Materials Project"}, "ground_state": {"method": "r²SCAN+U+rVV10", "program": "dft", "energy_above_hull_meV_per_atom": 200, "band_gap_eV": 1.35, "magnetic_order": "antiferromagnetic"}, "notes_on_the_results": {"notes": ["The remaining notes are on the crystal's structure and ground state.", "The crystal's structure is within 0.1 Å of space group R-3m.", "The crystal's relaxation began in space group P-1 with 12 atoms in the primitive cell, and ended within 0.03 Å of the higher symmetry of space group C2/m.", "Another structure of this formula, one from our own calculations in space group Pnnm, lies 85 meV per atom below the crystal.", "Another structure of this formula, in space group C2/m, lies 52 meV per atom below the crystal."]}, "run_times": {"this_property": ["HSE06 single point with band energies (6 atoms, 128 k-points, bands at 8 k-points, spin-polarised): 15 s on 16 vCPUs (AMD EPYC)."]}}